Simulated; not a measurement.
{"formula": "LaRu", "space_group": "Pnma", "property": "Mössbauer parameters", "of": {"nucleus": "99Ru"}, "method": {"name": "r²SCAN", "program": "dft", "known_error": "In our tests its isomer shifts missed 11 measured ones by 0.06 mm/s on average, of a range of 1.9."}, "notes": ["The parameters are for atoms at rest. Velocities are for the γ ray of 89.4 keV. The coupling is eQVzz, for the excited level's tabulated quadrupole moment Q of +231 mb (Stone, IAEA, INDC(NDS)-0833, 2021).", "The isomer shift is against Ru metal, from the density at the nucleus by a straight line that is fitted to the measured shifts of 11 sites. Four of those are complex ions, which we calculated in salts of our own choice. We haven't compared this nucleus's calculated couplings with measured ones."], "caution": "The crystal's structure or ground state is in some doubt; see the notes after the results.", "structure": {"cell": {"a": 8.571, "b": 4.453, "c": 5.374}, "sites": [["La", "4c", 0.1735, 0.25, 0.0551], ["Ru", "4c", 0.0244, 0.25, 0.5701]], "relaxed_in": "r²SCAN", "starting_structure": "a calculated one from the Alexandria database"}, "values": {"sites": {"Ru": {"isomer_shift_mm_per_s": 0.29, "quadrupole_coupling_mm_per_s": 0.34, "Vzz_1e21_V_per_m2": 4.44, "asymmetry": 0.19, "Vzz_axis": "along b"}}}, "ground_state": {"method": "r²SCAN", "program": "dft", "energy_above_hull_meV_per_atom": 77, "magnetic_order": "none"}, "notes_on_the_results": {"notes": ["By Löwdin's projections, Ru's d orbitals hold 7.37 electrons, and dxy + dx²−y² − (dxz + dyz)/2 − dz² is +0.36, with z along the axis of Vzz. These counts move charge from anions to cations, so they compare only between sites with like neighbours, and to about 0.03 electron. A positive imbalance makes Vzz more positive, but uneven p orbitals, which aren't counted, often outweigh it.", "The remaining notes are on the crystal's structure and ground state.", "The crystal lies 77 meV per atom above another structure of this formula, one from OQMD in space group P6_3/mmc."]}, "run_times": {"this_property": ["r²SCAN single point with electric field gradients, 2 runs (8 atoms): 13 s (840 k-points) and 16 s (1,960 k-points) on 16 vCPUs (AMD EPYC).", "r²SCAN single point (8 atoms, 450 k-points): 22 s on 4 vCPUs (AMD EPYC).", "Together these used 9.2 vCPU-minutes."]}}